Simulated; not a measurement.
{"formula": "Y2CoIrB2N2", "space_group": "P-4m2", "property": "plasma frequency and Fermi velocity", "method": {"name": "r²SCAN", "program": "The DFT code and BoltzTraP2 26.3.1", "known_error": "In our tests on 28 metals, its plasma frequencies missed the measured ones by 13% in the median and were mostly too high, most of all in the magnets Fe and FeSn, at 1.7 and 2.6 times the measured."}, "notes": ["BoltzTraP2 interpolated the bands from 3249 irreducible k-points. The sums over the Fermi surface are at 300 K, without spin–orbit coupling. The plasma frequency is Drude's, unscreened. All electrons are taken to have one mean free path λ, which isn't calculated. Correlations that make electrons heavier are left out.", "These are the figures of the magnetic order that is given, and can change much with that order."], "caution": "The crystal's structure or ground state is in some doubt; see the notes after the results.", "values": {"plasma_frequency_eV": 3.01, "rms_fermi_velocity_1e5_m_per_s": 4.75, "resistivity_times_mean_free_path_1e-16_ohm_m2": 27.4, "lowest_plasma_frequency_eV": 2.8, "highest_plasma_frequency_eV": 3.11, "resistivity_times_mean_free_path_along_best_axis_1e-16_ohm_m2": 24.1, "resistivity_times_mean_free_path_along_worst_axis_1e-16_ohm_m2": 37.9, "spin_polarisation_of_current_percent": -1}, "structure": {"cell": {"a": 3.566, "c": 7.551}, "sites": [["Y", "2g", 0, 0.5, 0.3367], ["Co", "1a", 0, 0, 0], ["Ir", "1b", 0.5, 0.5, 0], ["B", "2g", 0, 0.5, 0.8441], ["N", "2g", 0, 0.5, 0.6445]], "relaxed_in": "r²SCAN", "starting_structure": "a calculated one from the Open Quantum Materials Database"}, "ground_state": {"method": "r²SCAN", "program": "dft", "energy_above_hull_meV_per_atom": 0, "magnetic_order": "ferromagnetic", "kind_of_order_is_decided_in_this_method": false}, "notes_on_the_results": {"notes": ["The plasma frequency is 3.11 eV in the ab plane and 2.80 along c, with a root mean square of 3.01.", "The resistivity times λ is 24.1 × 10⁻¹⁶ Ω m² in the ab plane and 37.9 along c, with a harmonic mean of 27.4.", "The mean plasma frequency is 2.12 eV for the majority spin and 2.14 eV for the minority spin, which add in squares. In these sums the two spins have 0.07 and 0.12 states per eV and atom, with root-mean-square velocities of 5.57 and 4.22 × 10⁵ m/s. With one relaxation time, the current's spin polarisation is 1%, in favour of the minority spin.", "The remaining notes are on the crystal's structure and ground state.", "The magnetic order is undecided, since the lowest states are too close to rank with confidence. DFT often gives a metal weak moments that the real one lacks, so this one's may not be real."]}, "run_times": {"this_property": ["r²SCAN single point with band energies, 12 runs (8 atoms, 968 k-points, spin-polarised): from 11 s (bands at 84 k-points) to 42 s (bands at 1,083 k-points) on 16 vCPUs (AMD EPYC), summing to 5.4 min.", "BoltzTraP2, band interpolation and Boltzmann transport, 4 runs (8 atoms, 9 bands): from 4 s (84 irreducible k-points) to 13 s (1,240 irreducible k-points) on 4 vCPUs (AMD EPYC), summing to 27 s.", "BoltzTraP2, band interpolation and Boltzmann transport (8 atoms, 9 bands, 3,249 irreducible k-points): 48 s on 32 vCPUs (AMD EPYC).", "Together these used 1.9 vCPU-hours."]}}